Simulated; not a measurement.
{"formula": "CsNaPtBi2", "space_group": "Cmcm", "property": "spin–orbit splittings at the band edges", "method": {"name": "r²SCAN with spin–orbit coupling", "program": "dft", "known_error": "In our tests on 11 semiconductors with no atom heavier than tellurium, r²SCAN's split-off energies were typically 5% under the measured ones (in Carrier and Wei, arXiv:cond-mat/0403409), while its gaps are usually too narrow, and its spin splittings have had only one test against measurement (Sakano et al., arXiv:1205.3005)."}, "notes": ["The bands, and so the gap, were made self-consistent with spin–orbit coupling, with no atom moved.", "The crystal has an inversion, which with time reversal keeps every level twofold, so no band's spins are split.", "Coordinates of k are in the reciprocal axes of the conventional cell.", "The remaining notes are on the crystal's structure and ground state.", "Without spin–orbit coupling, the gap in r²SCAN+rVV10 of a compound of Pb, Bi or Po can be far wider than the real one, as it is in PbTe and Bi₂Te₃."], "structure": {"cell": {"a": 7.333, "b": 13.747, "c": 6.517}, "sites": [["Cs", "4c", 0, 0.3914, 0.25], ["Na", "4c", 0, 0.8225, 0.25], ["Pt", "4a", 0, 0, 0], ["Bi", "8g", 0.2029, 0.1197, 0.25]], "relaxed_in": "r²SCAN+rVV10", "starting_structure": "a calculated one, made by putting other elements into a structure from the Materials Project or the Crystallography Open Database and relaxing it with the learned potential PET-OMat"}, "values": {"r²SCAN_gap_without_the_coupling_eV": 0.33, "r²SCAN_gap_with_the_coupling_eV": 0.4, "valence_top_at": "zone-boundary point k = (0, 1, 0)", "conduction_bottom_at": "near k = (0.45, 0.01, 0)", "valence_spin_splitting_meV": 0, "valence_spin_splitting_coefficient_α_eV_Å": 0, "conduction_spin_splitting_meV": 0, "conduction_spin_splitting_coefficient_α_eV_Å": 0}, "ground_state": {"method": "r²SCAN+rVV10", "program": "dft", "energy_above_hull_meV_per_atom": 30, "magnetic_order": "none"}, "notes_on_the_results": {"notes": ["Without the coupling, neither edge is a threefold level that lies clear of the other bands, so no split-off energy is given."]}, "run_times": {"this_property": ["r²SCAN single point, 2 runs (10 atoms): 13 s (36 k-points) and 27 s (120 k-points) on 4 vCPUs (Intel Xeon).", "r²SCAN single point with band energies (10 atoms, 96 k-points, bands at 93 k-points): 19 s on 16 vCPUs (Intel Xeon).", "r²SCAN single point with band energies, 3 runs (10 atoms, 96 k-points): from 13 s (bands at 10 k-points) to 30 s (bands at 41 k-points) on 4 vCPUs (Intel Xeon), summing to 71 s.", "r²SCAN+SOC single point with band energies (10 atoms, 48 k-points, with a search for the band edges over many further k-points): 21 s on 16 vCPUs (Intel Xeon).", "Together these used 18 vCPU-minutes."]}}